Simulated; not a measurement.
{"material": "Ni(111) on YF₃(010) (β-YF₃ structure)", "family": "metal films on oxides and halides", "design": {"metal": "Ni(111)", "substrate": "YF3(010)"}, "interface": "Ni(111) on YF₃(010) (β-YF₃ structure)", "metal_structure": "fcc", "model": "A clean film on a clean face, at 0 K. It is strained to a common cell with at least six of its atoms to a layer, and never to a smaller one or a multiple of that, even where the two lattices match, so it usually meets the face at many different sites. The work of adhesion is the work to part them, or twice the metal's surface energy if that is less. The contact angle follows from it by the Young–Dupré equation.", "method": "r²SCAN+rVV10 with PAW at 450 eV, in the DFT code. The learned potential PET-MAD searched for the face's reconstruction and the film's placing, and DFT relaxed the lowest that it found, with the ceramic's lower half held and the film's outer layers rigid. There is no dipole correction. Each material's crystal and surface energy, and an insulator's band edges, were calculated once beforehand, and aren't among this design's timed runs.", "check_against_measurements": {"summary": "The work of adhesion was compared with published wetting, mostly read at second hand (Harding 1970, Ogino 1973, Li 1992, Gladkikh 2015, and others). Nearly all is of liquid drops, whose works were divided by 0.78, the median ratio of the liquids' measured tensions to the calculated surface energies. On 46 pairs, changes were 0.73 J/m² off, against 0.84 for predicting none, but changes of substrate alone were no better than predicting none, and Fe, Co and Ni on silica came out about 1 J/m² too low. So the least change is supported only for a change of metal. A single contact angle, fitted to all pairs, does better, at 0.60. Pairs that reacted in the laboratory were left out, though some are allowed here, such as Ti on MgO. The angle was not scored, and the height and the barrier are unchecked. Three pairs that were found later, on Y₂O₃ and BaTiO₃, were missed by 0.4 to 0.6 J/m², and leave those figures nearly as they are. Only 16 of the listed crystals were compared, so the rest are unchecked, as are films of Sb, Bi and compounds.", "properties": {"work of adhesion": {"bar": "missed, with an error in a change of 0.73 J/m² where at most 0.45 was allowed, and 73% of signs right where 80% were needed", "least_change_taken_as_resolved": "0.8 J/m²"}}, "failed": {"a work of adhesion's change between two substrates": "an error in a change of 0.68 J/m², against a bar of 0.45 and 0.60 for predicting no change"}}, "warnings": ["The pair was screened for reactions by a potential with no spin, which can miss this metal's."], "work_of_adhesion_J_per_m2": 0.48, "work_to_part_J_per_m2": 0.48, "work_to_part_before_sides_relax_J_per_m2": 0.56, "work_to_part_by_PET_MAD_J_per_m2": 0.29, "given_back_as_sides_relax_J_per_m2": {"film": 0.04, "ceramic": 0.04}, "contact_angle_degrees": 144, "metal_surface_energy_J_per_m2": 2.47, "ceramic_surface_energy_mean_of_both_faces_J_per_m2": 0.81, "first_layer_above_highest_ceramic_atom_angstrom": 2.22, "first_layer_to_nearest_ceramic_atom": {"Ni–F": {"least_angstrom": 2.15, "mean_angstrom": 2.79, "film_atoms": 11, "film_atoms_near_the_least": 4, "near_means_within_angstrom": 0.35}, "Ni–Y": {"least_angstrom": 3.54, "mean_angstrom": 3.77, "film_atoms": 11, "film_atoms_near_the_least": 9, "near_means_within_angstrom": 0.35}}, "in_the_top_angstrom_of_a_cell_of_the_bare_face": "2 F", "area_angstrom2": 55.3, "film_principal_strains": [0.0094, -0.0422], "angle_as_laid_between_film_shortest_in_plane_bond_and_face_shortest_repeat_degrees": 13.7, "k_mesh": [4, 3, 1], "electron_barrier_with_HSE06_edges_eV": 3.92, "ceramic_HSE06_gap_on_its_mesh_eV": 10.32, "barrier_range_over_the_middle_atoms_eV": 0.1, "barrier_definition": "The bulk's HSE06 conduction edge, lined up on the electrostatic potential at the slab's middle atoms, less the slab's r²SCAN+rVV10 Fermi level. The range is the span of those atoms' line-ups. That span is between single sites of a thin, relaxed slab, and isn't the mean's error. In 173 test designs the innermost atoms alone moved the mean by at most about 0.25 eV.", "bulk_HSE06_and_r2SCAN_edges_seconds_on_16_CPUs": 31, "crystals": ["YF₃ is indexed in Pnma, with a = 6.364 Å, b = 6.838 Å, c = 4.347 Å, as DFT relaxed it. It started from the Crystallography Open Database's entry 4124705, which PET-MAD relaxed first."], "structure_relaxed_by_PET_MAD": {"cell_angstrom": [[0.0, 6.364, 0.0], [-8.694, 0.0, 0.0], [0.0, 0.0, 32.032]], "elements": ["F", "F", "F", "F", "Y", "Y", "Y", "Y", "F", "F", "F", "F", "F", "F", "F", "F", "F", "F", "F", "F", "Y", "Y", "Y", "Y", "F", "F", "F", "F", "F", "F", "F", "F", "F", "F", "F", "F", "Y", "Y", "Y", "Y", "F", "F", "F", "F", "F", "F", "F", "F", "F", "F", "F", "F", "Y", "Y", "Y", "Y", "F", "F", "F", "F", "F", "F", "F", "F", "Ni", "Ni", "Ni", "Ni", "Ni", "Ni", "Ni", "Ni", "Ni", "Ni", "Ni", "Ni", "Ni", "Ni", "Ni", "Ni", "Ni", "Ni", "Ni", "Ni", "Ni", "Ni", "Ni", "Ni", "Ni", "Ni", "Ni", "Ni", "Ni", "Ni", "Ni", "Ni", "Ni", "Ni", "Ni", "Ni", "Ni", "Ni", "Ni", "Ni", "Ni", "Ni", "Ni", "Ni"], "positions_angstrom": [[-0.607, 1.011, 5.5], [-4.954, 1.011, 5.5], [-1.57, 4.194, 5.5], [-5.917, 4.194, 5.5], [-0.35, 5.563, 6.757], [-4.697, 5.563, 6.757], [-1.827, 2.38, 6.757], [-6.174, 2.38, 6.757], [-3.895, 3.318, 6.714], [-8.242, 3.318, 6.714], [-2.629, 0.136, 6.714], [-6.976, 0.136, 6.714], [-1.617, 4.236, 8.074], [-5.964, 4.236, 8.074], [-0.559, 1.054, 8.074], [-4.906, 1.054, 8.074], [-2.703, 2.139, 8.891], [-7.05, 2.139, 8.891], [-3.82, 5.321, 8.892], [-8.167, 5.321, 8.892], [-4.065, 0.831, 10.19], [-8.412, 0.831, 10.19], [-2.457, 4.013, 10.19], [-6.803, 4.013, 10.19], [-0.378, 3.042, 10.198], [-4.725, 3.042, 10.198], [-1.797, 6.225, 10.198], [-6.144, 6.225, 10.198], [-3.833, 5.308, 11.468], [-8.18, 5.308, 11.468], [-2.687, 2.126, 11.468], [-7.034, 2.126, 11.468], [-0.503, 1.046, 12.379], [-4.849, 1.048, 12.384], [-1.669, 4.226, 12.38], [-6.016, 4.229, 12.383], [-0.259, 5.507, 13.62], [-4.61, 5.51, 13.626], [-1.914, 2.324, 13.62], [-6.258, 2.33, 13.626], [-3.975, 3.302, 13.654], [-8.322, 3.3, 13.647], [-2.543, 0.115, 13.648], [-6.888, 0.118, 13.654], [-1.636, 4.203, 14.958], [-5.987, 4.208, 14.969], [-0.534, 1.024, 14.954], [-4.877, 1.028, 14.968], [-2.716, 2.117, 15.805], [-7.073, 2.121, 15.789], [-3.79, 5.306, 15.795], [-8.151, 5.293, 15.801], [-4.068, 0.81, 17.089], [-8.41, 0.813, 17.072], [-2.448, 4.001, 17.073], [-6.814, 3.985, 17.098], [-0.39, 3.045, 17.186], [-4.766, 3.028, 17.162], [-1.777, 6.238, 17.17], [-6.093, 6.183, 17.157], [-3.802, 5.277, 18.324], [-8.18, 5.352, 18.336], [-2.717, 2.155, 18.333], [-7.016, 2.064, 18.316], [-6.816, 7.714, 20.472], [-6.035, 11.746, 20.555], [-5.241, 9.448, 20.569], [-9.198, 8.278, 20.553], [-8.4, 5.948, 20.472], [-7.616, 10.006, 20.598], [-11.563, 8.841, 20.432], [-10.758, 6.53, 20.576], [-9.982, 10.581, 20.554], [-13.164, 7.133, 20.575], [-12.365, 11.196, 20.439], [-6.623, 9.078, 22.547], [-5.847, 6.783, 22.525], [-5.044, 10.823, 22.541], [-9.002, 9.659, 22.559], [-8.206, 7.337, 22.5], [-7.417, 11.4, 22.538], [-11.386, 10.245, 22.474], [-10.587, 7.936, 22.525], [-9.783, 11.973, 22.539], [-12.94, 8.504, 22.54], [-12.158, 6.183, 22.535], [-6.408, 10.466, 24.531], [-5.618, 8.152, 24.531], [-4.828, 5.838, 24.531], [-8.779, 11.045, 24.531], [-7.989, 8.731, 24.531], [-7.198, 6.416, 24.531], [-11.15, 11.624, 24.531], [-10.36, 9.309, 24.531], [-9.57, 6.995, 24.531], [-12.731, 9.888, 24.531], [-11.94, 7.573, 24.531], [-6.935, 7.766, 26.532], [-6.145, 11.816, 26.532], [-5.354, 9.502, 26.532], [-9.306, 8.345, 26.532], [-8.516, 6.031, 26.532], [-7.726, 10.081, 26.532], [-11.677, 8.924, 26.532], [-10.887, 6.609, 26.532], [-10.096, 10.659, 26.532], [-13.258, 7.188, 26.532], [-12.468, 11.238, 26.532]]}, "structure_relaxed_by_DFT": {"cell_angstrom": [[0.0, 6.364, 0.0], [-8.694, 0.0, 0.0], [0.0, 0.0, 32.032]], "elements": ["F", "F", "F", "F", "Y", "Y", "Y", "Y", "F", "F", "F", "F", "F", "F", "F", "F", "F", "F", "F", "F", "Y", "Y", "Y", "Y", "F", "F", "F", "F", "F", "F", "F", "F", "F", "F", "F", "F", "Y", "Y", "Y", "Y", "F", "F", "F", "F", "F", "F", "F", "F", "F", "F", "F", "F", "Y", "Y", "Y", "Y", "F", "F", "F", "F", "F", "F", "F", "F", "Ni", "Ni", "Ni", "Ni", "Ni", "Ni", "Ni", "Ni", "Ni", "Ni", "Ni", "Ni", "Ni", "Ni", "Ni", "Ni", "Ni", "Ni", "Ni", "Ni", "Ni", "Ni", "Ni", "Ni", "Ni", "Ni", "Ni", "Ni", "Ni", "Ni", "Ni", "Ni", "Ni", "Ni", "Ni", "Ni", "Ni", "Ni", "Ni", "Ni", "Ni", "Ni", "Ni", "Ni"], "positions_angstrom": [[-0.607, 1.011, 5.5], [-4.954, 1.011, 5.5], [-1.57, 4.194, 5.5], [-5.917, 4.194, 5.5], [-0.35, 5.563, 6.757], [-4.697, 5.563, 6.757], [-1.827, 2.38, 6.757], [-6.174, 2.38, 6.757], [-3.895, 3.318, 6.714], [-8.242, 3.318, 6.714], [-2.629, 0.136, 6.714], [-6.976, 0.136, 6.714], [-1.617, 4.236, 8.074], [-5.964, 4.236, 8.074], [-0.559, 1.054, 8.074], [-4.906, 1.054, 8.074], [-2.703, 2.139, 8.891], [-7.05, 2.139, 8.891], [-3.82, 5.321, 8.892], [-8.167, 5.321, 8.892], [-4.065, 0.831, 10.19], [-8.412, 0.831, 10.19], [-2.457, 4.013, 10.19], [-6.803, 4.013, 10.19], [-0.378, 3.042, 10.198], [-4.725, 3.042, 10.198], [-1.797, 6.225, 10.198], [-6.144, 6.225, 10.198], [-3.833, 5.308, 11.468], [-8.18, 5.308, 11.468], [-2.687, 2.126, 11.468], [-7.034, 2.126, 11.468], [-0.513, 1.052, 12.339], [-4.855, 1.056, 12.346], [-1.667, 4.234, 12.341], [-6.012, 4.24, 12.343], [-0.275, 5.523, 13.606], [-4.628, 5.533, 13.623], [-1.905, 2.34, 13.613], [-6.243, 2.352, 13.616], [-3.972, 3.32, 13.617], [-8.323, 3.314, 13.6], [-2.553, 0.133, 13.606], [-6.897, 0.138, 13.612], [-1.644, 4.218, 14.91], [-5.994, 4.226, 14.919], [-0.54, 1.033, 14.904], [-4.878, 1.048, 14.926], [-2.714, 2.12, 15.764], [-7.088, 2.132, 15.717], [-3.79, 5.322, 15.742], [-8.159, 5.29, 15.733], [-4.07, 0.814, 17.075], [-8.405, 0.805, 17.022], [-2.459, 4.005, 17.035], [-6.826, 3.976, 17.067], [-0.4, 3.03, 17.107], [-4.771, 3.032, 17.051], [-1.796, 6.255, 17.097], [-6.098, 6.167, 17.057], [-3.819, 5.256, 18.266], [-8.209, 5.346, 18.245], [-2.749, 2.195, 18.308], [-6.986, 2.032, 18.216], [-6.842, 7.749, 20.461], [-6.048, 11.783, 20.553], [-5.262, 9.479, 20.555], [-9.206, 8.314, 20.558], [-8.415, 5.98, 20.462], [-7.629, 10.045, 20.596], [-11.584, 8.876, 20.426], [-10.774, 6.568, 20.572], [-9.995, 10.612, 20.57], [-13.181, 7.161, 20.586], [-12.379, 11.226, 20.427], [-6.611, 9.1, 22.551], [-5.832, 6.795, 22.53], [-5.031, 10.839, 22.526], [-8.985, 9.681, 22.564], [-8.194, 7.362, 22.495], [-7.406, 11.423, 22.544], [-11.367, 10.263, 22.479], [-10.572, 7.955, 22.533], [-9.773, 11.995, 22.543], [-12.933, 8.528, 22.528], [-12.144, 6.21, 22.54], [-6.386, 10.477, 24.548], [-5.595, 8.163, 24.548], [-4.805, 5.849, 24.548], [-8.757, 11.056, 24.548], [-7.966, 8.742, 24.548], [-7.176, 6.427, 24.548], [-11.128, 11.634, 24.548], [-10.337, 9.32, 24.548], [-9.547, 7.006, 24.548], [-12.708, 9.899, 24.548], [-11.918, 7.584, 24.548], [-6.913, 7.777, 26.549], [-6.122, 11.827, 26.549], [-5.332, 9.513, 26.549], [-9.284, 8.356, 26.549], [-8.493, 6.042, 26.549], [-7.703, 10.092, 26.549], [-11.655, 8.934, 26.549], [-10.864, 6.62, 26.549], [-10.074, 10.67, 26.549], [-13.235, 7.199, 26.549], [-12.445, 11.249, 26.549]]}, "run_times": ["search of a film's placings with PET-MAD (108 atoms): 92 s on 16 vCPUs (Intel Xeon).", "r²SCAN+rVV10 relaxation of a slab (108 atoms): 757 s on 60 vCPUs (AMD EPYC).", "r²SCAN+rVV10 relaxation of a slab, 4 runs (44 to 64 atoms): 26 to 298 s each on 16 vCPUs (AMD EPYC).", "r²SCAN+rVV10 levels of a slab (108 atoms): 84 s on 60 vCPUs (AMD EPYC)."]}